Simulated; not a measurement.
{"formula": "Ba3In2(HPO3)6", "space_group": "R-3", "property": "Bader charges", "method": {"name": "r²SCAN, with Bader's analysis of the density", "program": "our DFT code", "known_error": "In our tests on over 100 crystals, our DFT code's and VASP's mean charges of an element differed by 0.01 e in the median, and by about 0.3 e at most, in perchlorates, where our DFT code's match a calculation with all the electrons."}, "notes": ["A Bader charge is not an oxidation state: in a salt it's usually smaller, and in an alloy it also counts how the atoms share the space.", "Our own script averages the atoms' charges, and gives any maximum of the density on a bond between two like atoms of a non-metal or metalloid to those atoms.", "The remaining notes are on the crystal's structure and ground state.", "The gap in r²SCAN is typically 20 to 30% too narrow, by our tests."], "values": {"mean_charges_e": {"Ba": 1.72, "In": 2.12, "H": -0.6, "P": 3.67, "O": -1.55}, "mean_basin_volumes_Å3": {"Ba": 25.2, "In": 11.1, "H": 10.4, "P": 3.6, "O": 16.3}}, "structure": {"cell": {"a": 16.013, "c": 13.426}, "sites": [["Ba", "18f", 0.0095, 0.2599, 0.9167], ["In", "3a", 0, 0, 0], ["In", "9e", 0.5, 0, 0], ["H", "18f", 0.0295, 0.8729, 0.576], ["H", "18f", 0.0362, 0.9377, 0.7707], ["P", "18f", 0.017, 0.1501, 0.1787], ["P", "18f", 0.0543, 0.8018, 0.5571], ["O", "18f", 0.014, 0.52, 0.2778], ["O", "18f", 0.0295, 0.2946, 0.402], ["O", "18f", 0.0506, 0.812, 0.8429], ["O", "18f", 0.0565, 0.1297, 0.0822], ["O", "18f", 0.056, 0.7923, 0.4437], ["O", "18f", 0.1059, 0.2098, 0.2436]], "relaxed_in": "r²SCAN", "starting_structure": "a measured one from the Crystallography Open Database"}, "ground_state": {"method": "r²SCAN", "program": "our DFT code", "energy_above_hull_meV_per_atom": 0, "magnetic_order": "none"}, "notes_on_the_results": {"notes": ["The basins leave out 4% of the cell, where the density is under 0.001 electrons per bohr³."]}, "run_times": {"this_property": ["Our DFT code, r²SCAN single point with Bader charges (70 atoms, 54 k-points): 62 s on 16 vCPUs (AMD EPYC)."]}}